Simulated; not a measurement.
{"formula": "Y3Pd3Cu2", "space_group": "Cmcm", "property": "optical response and colour of a metal", "method": {"name": "r²SCAN", "program": "dft", "known_error": "In our tests on 21 metals, its reflectance near 633 nm missed the measured one by 4 percentage points in the median, but by 19 to 28 in copper, TiN and AuAl₂, and in an earlier test by 38 in VN."}, "notes": ["The spectrum is that of independent particles, without local fields or spin–orbit coupling. The free electrons' damping isn't calculated, but taken as 0.1 eV. The transitions between bands are smeared by 0.1 eV, and their lifetimes, which would smooth peaks and dips, are left out.", "A reflectance is a flat surface's at normal incidence, and the colour is that of its mirror reflection in daylight. They and ε are means over polarisations. The film is free-standing and has that mean ε, and the sunlight is AM1.5G. The sphere is far smaller than the wavelength, and a value for a range is a mean over photon energy.", "r²SCAN puts the filled d bands of Cu too high, so any transitions from them begin too low, in a true metal by some tenths of an eV.", "The lowest plasmon is taken as the first energy at which ε₁ rises through zero with an ε₂ under 2, or under 5 if that zero is sharp. The strongest peak of energy loss can lie far higher. Over 8 eV ε₁ often grazes zero, so the plasmon can be many eV wide, and another zero could have counted. Its energy hasn't been tested against measurement."], "structure": {"cell": {"a": 4.013, "b": 10.13, "c": 15.425}, "sites": [["Y", "4c", 0, 0.1519, 0.25], ["Y", "8f", 0, 0.4287, 0.1034], ["Pd", "4c", 0, 0.8685, 0.25], ["Pd", "8f", 0, 0.1324, 0.0334], ["Cu", "8f", 0, 0.2794, 0.6128]], "relaxed_in": "r²SCAN", "starting_structure": "a calculated one from the Alexandria database"}, "values": {"unscreened_plasma_energy_of_free_electrons_eV": 3.15, "least_unscreened_plasma_energy_over_polarisations_eV": 2.57, "polarisation_of_plasmon_and_onset": "along a", "lowest_plasmon_eV": 10.06, "interband_onset_eV": null, "reflectance_percent": {"450 nm": 46, "550 nm": 49, "633 nm": 55, "650 nm": 56}, "permittivity_at_633_nm": {"ε1": -4.1, "ε2": 14}, "interband_ε2": {"0.5 eV": 76, "0.75 eV": 45, "1 eV": 35, "1.25 eV": 31, "1.5 eV": 23, "2 eV": 14, "3 eV": 12, "5 eV": 6.9}, "plasmonic_quality_−ε1/ε2_at_633_nm": 0.29, "colour_CIELAB": {"L*": 76, "a*": 3, "b*": 4, "C*": 5}, "sunlight_absorbed_by_an_opaque_piece_percent": 41, "daylight_through_a_10_nm_film_percent": 33, "width_of_hyperbolic_range_eV": 0.0, "absorption_of_a_small_sphere_in_water_um2_per_um3": {"400 to 700 nm": 20, "700 to 1350 nm": 5.5}, "mean_interband_ε2_from_800_to_2500_nm": 38}, "ground_state": {"method": "r²SCAN", "program": "dft", "energy_above_hull_meV_per_atom": 50, "magnetic_order": "none"}, "notes_on_the_results": {"notes": ["The free electrons' plasma energy is 3.15 eV (3.8 along a, 2.6 along b and 2.9 along c). The plasmon is given for light polarised along a, where the crystal conducts best. With the transitions between bands, the lowest plasmon lies at 10.06 eV, where that polarisation's ε₁ rises through zero and ε₂, with the free electrons' part, is 1.4.", "For light polarised along a, the ε₂ of the transitions between bands is already over 1 at 0.3 eV, the lowest energy that is looked at, so no onset is given. A clear window, in which it stays under 1 just above the plasmon, is looked for only where the plasmon lies under 5 eV.", "At 633 nm, depending on the polarisation, it reflects 57% along a, 53% along b and 54% along c, a contrast of 4 points.", "The absorption of a small sphere of it in water has no strong, clear peak between 0.5 and 5 eV, but rises to 76 μm² per μm³ by 5 eV. The sphere's plasmon needs ε₁ near −3.5 and a small ε₂.", "From 0.53 eV to 1.18 eV, ε₁ is negative for one polarisation and positive for another, and that is the widest of several such stretches. But to count as hyperbolic it has to be larger in size than ε₂ in both, and no such range is 0.05 eV wide. Within that stretch it comes nearest at 0.84 eV, where ε is −9.5 + 43i along a, 16 + 41i along b and −44 + 40i along c."]}, "run_times": {"this_property": ["r²SCAN single point with independent-particle optics (16 atoms, 216 k-points, 108-point k-mesh for the optics, 279 bands, k·p interpolation between the k-points): 2.0 min on 16 vCPUs (Intel Xeon)."]}}